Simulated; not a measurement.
{"formula": "BaInCr2O8", "space_group": "P-3", "property": "lattice thermal conductivity", "of": {"temperature_K": 300}, "method": {"name": "harmonic phonons by finite displacements in r²SCAN+U", "program": "Our DFT code for the forces and phonopy 4.13 for the interpolation, with our own scripts for the force constants and sums", "known_error": "In our tests of r²SCAN, 11 of 136 crystals with a measured structure had an imaginary mode, and in 7 crystals whose lowest mode was at 20i to 73i cm⁻¹, VASP's lay within 9 cm⁻¹ of it."}, "notes": ["Its magnetic state has less symmetry than its space group, as has any distortion that comes with it, which can split modes, and where it makes two kinds of one named point, the softer is listed.", "The electrons are smeared by 0.15 eV, which weakens any anomaly that comes from the Fermi surface.", "r²SCAN can invent an imaginary mode in a magnetic metal: in our test it gave a stable ferromagnet (hcp Co) a large one, in two programs.", "The k-points can move a metal's low modes far: in our tests a denser mesh raised one by half in one metal, and made a large imaginary one real in another.", "The spectrum is that of this magnetic state, and weak moments that the real metal lacks could hide an instability.", "The remaining notes are on the crystal's structure and ground state.", "r²SCAN+U can choose the wrong magnetic order, or give one to a crystal that really has none."], "caution": "Some of these results are doubtful; see the notes after them.", "structure": {"cell": {"a": 5.291, "c": 7.578}, "sites": [["Ba", "1a", 0, 0, 0], ["In", "1b", 0, 0, 0.5], ["Cr", "2d", "1/3", "2/3", 0.2524], ["O", "2d", "1/3", "2/3", 0.037], ["O", "6g", 0.0699, 0.3371, 0.318]], "relaxed_in": "r²SCAN+U (U = 1 eV on Cr)", "starting_structure": "a calculated one from the Alexandria database"}, "values": {"conductivity_W_per_m_K": null}, "ground_state": {"method": "r²SCAN+U", "program": "our DFT code", "energy_above_hull_meV_per_atom": 86, "magnetic_order": "ferromagnetic"}, "notes_on_the_results": {"notes": ["No conductivity was calculated, since the Boltzmann equation needs every phonon to be real.", "The imaginary modes weren't calculated again with more k-points, although too few can make one where the bands are steep.", "There are imaginary modes at 7 of the 8 wavevectors that were calculated. The lowest calculated mode is 91i cm⁻¹ at L. It has 79% of its kinetic energy on Ba and 17% on O, and moves the atoms mostly perpendicular to c. Ba moves furthest. So the crystal, as calculated, would distort at 0 K, unless zero-point motion prevents it. Heat can make such a structure stable, which harmonic phonons can't show.", "The remaining notes are on the crystal's structure and ground state.", "In its magnetic order, a distortion strains the crystal by up to 0.9% and shifts atoms by up to 0.09 Å, which is averaged out in the structure that is given.", "The ground state's Fermi level lies about 0.3 eV above a gap of about 2.4 eV, with 1 electron between them for every 12 atoms.", "The crystal comes out as a metal with its U, which suits insulators: a U favours moments, and an order of charges or orbitals that would open a gap can be missed."]}, "run_times": {"this_property": ["Our DFT code, r²SCAN+U single point, 178 runs (spin-polarised): from 51 s (12 atoms, 384 k-points) to 7.3 min (24 atoms, 192 k-points) on 16 vCPUs, summing to 9.6 h.", "phonopy, phonon spectrum and thermal properties from given force constants (12 atoms): 3 s on 4 vCPUs (Intel Xeon).", "phonopy, phonon density of states from given force constants (12 atoms): 2 s on 4 vCPUs (Intel Xeon).", "Together these used 153 vCPU-hours."]}}